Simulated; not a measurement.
{"formula": "TaNb12Pd3", "space_group": "Pmmm", "property": "electric field gradients and quadrupole couplings", "method": {"name": "r²SCAN", "program": "our DFT code", "known_error": "In our tests on 74 crystals, 83 quadrupole couplings of various elements lay typically 10% from the measured ones, and within 25% four times in five, though small ones can be far off."}, "notes": ["The gradients are for atoms at rest. Vzz is the tensor's principal value of largest size. A coupling is the size of eQVzz/h, for the isotope's tabulated quadrupole moment Q (Stone, IAEA, INDC(NDS)-0833, 2021). A site's number counts its element's sites in the structure's order.", "Spin–orbit coupling is left out, which can move the gradients at and beside Ta. In our tests it moved some heavy elements' by next to nothing, and Bi's in Bi₂Se₃ by over half."], "caution": "Some of these results are doubtful; see the notes after them.", "values": {"sites": {"Ta": {"Vzz_1e21_V_per_m2": -2.97, "asymmetry": 0.94, "isotope": "181Ta", "quadrupole_coupling_size_MHz": 228, "highest_NQR_line_MHz": 44.2}, "Nb1": {"Vzz_1e21_V_per_m2": 12.9, "asymmetry": 0.34, "Vzz_axis": "along b (towards a neighbouring Nb)", "isotope": "93Nb", "quadrupole_coupling_size_MHz": 99.5, "highest_NQR_line_MHz": 16.4}, "Nb2": {"Vzz_1e21_V_per_m2": 7.54, "asymmetry": 0.03, "Vzz_axis": "along b (towards a neighbouring Nb)", "isotope": "93Nb", "quadrupole_coupling_size_MHz": 58.4, "highest_NQR_line_MHz": 9.73}, "Nb3": {"Vzz_1e21_V_per_m2": 9.03, "asymmetry": 0.57, "Vzz_axis": "along c (towards a neighbouring Nb)", "isotope": "93Nb", "quadrupole_coupling_size_MHz": 69.8, "highest_NQR_line_MHz": 11.3}, "Nb4": {"Vzz_1e21_V_per_m2": 12.5, "asymmetry": 0.09, "Vzz_axis": "along c (towards a neighbouring Nb)", "isotope": "93Nb", "quadrupole_coupling_size_MHz": 96.8, "highest_NQR_line_MHz": 16.1}, "Nb5": {"Vzz_1e21_V_per_m2": 9.17, "asymmetry": 0.16, "Vzz_axis": "along a (towards a neighbouring Nb)", "isotope": "93Nb", "quadrupole_coupling_size_MHz": 71.0, "highest_NQR_line_MHz": 11.8}, "Pd1": {"Vzz_1e21_V_per_m2": -0.78, "asymmetry": 0.99, "isotope": "105Pd", "quadrupole_coupling_size_MHz": 12.4, "highest_NQR_line_MHz": 3.28}, "Pd2": {"Vzz_1e21_V_per_m2": -0.25, "asymmetry": 0.11, "isotope": "105Pd", "quadrupole_coupling_size_MHz": 3.92, "highest_NQR_line_MHz": 1.17}}}, "structure": {"cell": {"a": 5.205, "b": 5.197, "c": 10.411}, "sites": [["Ta", "1a", 0, 0, 0], ["Nb", "2o", 0.5, 0.2498, 0], ["Nb", "2p", 0.5, 0.2511, 0.5], ["Nb", "2r", 0, 0.5, 0.1302], ["Nb", "2r", 0, 0.5, 0.3794], ["Nb", "4w", 0.2486, 0, 0.2501], ["Pd", "1c", 0, 0, 0.5], ["Pd", "2t", 0.5, 0.5, 0.2526]], "relaxed_in": "r²SCAN", "starting_structure": "a guess, made by putting other elements into another crystal's structure, and relaxing or resizing it with learned potentials"}, "ground_state": {"method": "r²SCAN", "program": "our DFT code", "energy_above_hull_meV_per_atom": 23, "magnetic_order": "none"}, "notes_on_the_results": {"notes": ["By Löwdin's projections, Nb1's d orbitals hold 4.32 electrons, and dxy + dx²−y² − (dxz + dyz)/2 − dz² is −0.29, with z along the axis of Vzz; Nb4's d orbitals hold 4.33 electrons, and dxy + dx²−y² − (dxz + dyz)/2 − dz² is −0.40, with z along the axis of Vzz; Nb5's d orbitals hold 4.31 electrons, and dxy + dx²−y² − (dxz + dyz)/2 − dz² is −0.32, with z along the axis of Vzz. These counts move charge from anions to cations, so they compare only between sites with like neighbours, and to about 0.03 electron. A positive imbalance makes Vzz more positive, but uneven p orbitals, which aren't counted, often outweigh it.", "The gradient at Pd1 and Pd2 is what is left of large parts that cancel. In our repeats of gradients over 0.3 × 10²¹ V/m² that passed our other checks, our DFT code's and VASP's sizes differed by over a quarter at 3 of 36 sites of Pd and 12 of 55 of Pt.", "At Ta, Pd1 and Pd2, a coarser mesh of k-points may change the gradient by up to a quarter, or by 0.04 × 10²¹ V/m² where it is small.", "Where the asymmetry is near 1, Vzz's sign and axis say little."]}, "run_times": {"this_property": ["Our DFT code, r²SCAN single point with electric field gradients, 2 runs (16 atoms): 8 s (320 k-points) and 19 s (648 k-points) on 16 vCPUs (AMD EPYC).", "Our DFT code, r²SCAN single point (16 atoms, 320 k-points): 12 s on 16 vCPUs (AMD EPYC).", "Together these used 10 vCPU-minutes."]}}